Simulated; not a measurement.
{"formula": "Ba6InGe2", "space_group": "Immm", "property": "orbital make-up of the electronic states", "method": {"name": "r²SCAN, with Löwdin's projections of the states", "program": "our DFT code", "known_error": "In our tests on 61 crystals, our DFT code and VASP agreed within 0.05 eV on a centre and 1 point on a share nine times in ten, but another choice of orbitals often changes a share by 10 to 60% of itself, and typically moves a centre by 0.1 eV, or by 0.3 for an early metal's d and 0.7 for a metal's p."}, "notes": ["Our DFT code projects the states on free atoms' orbitals, made orthogonal by Löwdin's method, and our own script averages over energy, so counts and shares are approximate.", "A shell's centre is the mean energy of the middle 80% of its filled states, over all its element's atoms, and its marks are the means around their 10% and 90% points. Its count includes its share of the bonds, so a formally empty shell has one too.", "Energies are from the Fermi level, and states are counted down to −17 eV. A shell may have gaps between its marks, so its centre is a mean and needn't be a level. Weight in a distant band can pull a mark far out, and the centre too.", "Densities of states are of both spins, and are converged to about 5%, except beside narrow peaks and in dips. Those at the Fermi level are averaged over about 0.1 eV, so beside a steep edge they take in its tail.", "The rest of the states lies in shells that aren't named, such as most elements' outer s, or in no orbital, as between the atoms. Most metals' empty p shells aren't projected on, so their neighbours' counts and shares take in part of that weight.", "The empty d shell of Ba is projected on for the shares, and not for the counts.", "The d shell of Ba is wide enough to take in part of the neighbours' states, so its weight at the Fermi level can be too high.", "These states are calculated without spin–orbit coupling, which would split Ba 5p and In 5p."], "caution": "The crystal's structure or ground state is in some doubt; see the notes after the results.", "structure": {"cell": {"a": 11.118, "b": 11.759, "c": 11.896}, "sites": [["Ba", "8l", 0, 0.1891, 0.243], ["Ba", "8m", 0.3254, 0, 0.3389], ["Ba", "8n", 0.2812, 0.1729, 0], ["In", "2a", 0, 0, 0], ["In", "2c", 0.5, 0.5, 0], ["Ge", "4g", 0, 0.3211, 0], ["Ge", "4j", 0.5, 0, 0.1091]], "relaxed_in": "r²SCAN", "starting_structure": "a calculated one from the Alexandria database"}, "values": {"filled_shells": {"Ba 5p": {"electrons_per_atom": 6.0, "centre_eV": -14.09, "lower_mark_eV": -14.4, "upper_mark_eV": -13.8}, "In 5s": {"electrons_per_atom": 1.7, "centre_eV": -4.66, "lower_mark_eV": -4.9, "upper_mark_eV": -3.5}, "In 5p": {"electrons_per_atom": 3.3, "centre_eV": -0.58, "lower_mark_eV": -2.6, "upper_mark_eV": -0.1}, "Ge 4s": {"electrons_per_atom": 1.7, "centre_eV": -7.22, "lower_mark_eV": -8.6, "upper_mark_eV": -5.7}, "Ge 4p": {"electrons_per_atom": 4.0, "centre_eV": -1.03, "lower_mark_eV": -3.3, "upper_mark_eV": -0.2}}, "states_at_the_fermi_level_per_eV_per_atom": 0.74, "mean_states_per_eV_per_atom_in_ranges_from_the_fermi_level": {"−1.5 to 0 eV": 1.0, "−0.3 to 0 eV": 1.21, "0 to 0.3 eV": 0.34, "0 to 1.5 eV": 0.72}, "shares_at_the_fermi_level_percent": {"Ba 5d": 44, "Ge 4p": 23, "In 5p": 21, "the rest": 12}, "states_at_the_fermi_level_per_eV_per_atom_of_its_element": {"Ba 5d": 0.48, "In 5s": 0.031, "In 5p": 1.39, "Ge 4s": 0.008, "Ge 4p": 0.76}}, "ground_state": {"method": "r²SCAN", "program": "our DFT code", "energy_above_hull_meV_per_atom": 63, "magnetic_order": "ferromagnetic"}, "notes_on_the_results": {"notes": ["Within 1.5 eV of the Fermi level the density of states, per eV and atom and averaged over about 0.1 eV, is highest (1.50) at the upper end of that range. Within 1.5 eV of the Fermi level it is lowest (0.21) at +0.25 eV.", "The remaining notes are on the crystal's structure and ground state.", "DFT often gives a metal weak moments that the real one lacks, so this one's may not be real."]}, "run_times": {"this_property": ["Our DFT code, r²SCAN single point with density of states, 2 runs (18 atoms, 5×5×5 k-mesh, 8×8×8 k-mesh for the density of states, spin-polarised): 7.5 to 9.4 min each on 16 vCPUs (Intel Xeon).", "Of these, the runs added for the analysis of the shells (methods run: r²SCAN) used 2.0 vCPU-hours.", "Of these, the runs added for the analysis of the Fermi level (methods run: r²SCAN) used 2.5 vCPU-hours.", "A calculation may also rest on runs that weren't added for it."]}}